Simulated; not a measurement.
{"material": "amorphous SiO₂/largely crystalline HfO₂ with an oxide layer of Mg, at 10.9×10¹⁴ cations/cm²", "family": "thinner and thicker dipole layers between amorphous silica and largely crystalline hafnia", "design": {"dopant": "Mg", "codopant": null, "share": 50, "cations": 12}, "added_cations_1e14_per_cm2": {"Mg": 10.88}, "method": "Learned potentials made this structure. NEP89 quenched the two films, and PET-MAD relaxed them, and then, with every mass set to 25 u, melted the middle of the stack at 5000 K, held it at 3200 K for 4.5 ps, cooled it to 1400 K in 9 ps and then to 100 K, and relaxed it. r²SCAN at 500 eV (PAW, Γ point, dipole correction) then relaxed it for up to 12 steps, towards 0.12 eV/Å. Atoms tagged 0 stayed where the potentials put them, and those tagged 2 moved as one body. The undoped stacks' and crystalline oxides' values were calculated beforehand in the DFT code, with the same PAW files. A threshold shift is the vacuum step of a blank, which is the same stack with a layer of HfO₂, less this stack's. The blank's layer has as many cations as this one. What HSE06 adds to the blank is taken from a blank with eight. No cell was tested for whether bonds still join the silica to the hafnia.", "check_against_measurements": "At this dose the method failed its check. With La, Al and Y, mean shifts from the blank were 0.37 V off, where predicting no shift gives 0.29, though the three came out in the measured order. From the stack with no layer, which wasn't the check's zero, they were 0.20 V off. The measured values were interpolated or scaled from other doses, and the other elements and quantities are unchecked at this one. Measured with Mg alone, in other stacks: −0.2 V (Ritzenthaler et al., ICICDT 2015) and −0.5 V (Sato et al., VLSI Symposium 2008), both at unknown doses.", "limits": "There is no silicon channel, gate metal or fixed charge, and the layer was put at the interface by hand. The potentials have no explicit long-range electrostatics. PET-MAD's energies favour large dipoles more than r²SCAN's do, so it probably exaggerates differences between layers. The slab's free faces can set its gap. The melt's height is fixed by an assumed volume for each oxide, which the added thickness mostly repeats.", "note": "This is one small glass. Its step scatters from glass to glass by 0.6 to 1.2 V, depending on the layer, so only the mean of many is a prediction. A state's shares are as the DFT code divides it among the atoms, and another division would give other shares.", "zero_of_the_shifts": "The blank only adds HfO₂ to HfO₂, which should shift nothing, yet its vacuum step lies 0.41 ± 0.05 V from that of the stack with no layer, for an unknown cause. So the zero of these shifts is unsure by about that much, and those from the blank were mostly more negative than the measured ones.", "threshold_shift_of_all_cells_V": {"mean": -0.498, "standard_error": 0.091, "cells": 128, "mean_from_the_stack_with_no_layer": -0.088}, "r2SCAN": {"vacuum_step_hafnia_less_silica_eV": -0.884, "slab_gap_eV": 4.242, "highest_filled_state_shares": {"O": 0.95, "Si": 0.01, "Hf": 0.03, "Mg": 0.01}, "lowest_empty_state_shares": {"O": 0.4, "Si": 0.0, "Hf": 0.6, "Mg": 0.01}, "threshold_shift_V": -0.994, "largest_force_left_eV_per_angstrom": 0.242, "dopants": {"Mg": {"effective_coordination_number": 4.37, "oxygen_bond_angstrom": 2.023, "share_of_its_oxygens_on_Si": 0.63, "share_of_its_oxygens_on_Hf": 0.58}}, "Si_O_Si_bridges": 35, "oxygens_on_one_Si": 26, "O_O_bonds": 0}, "structure_from_the_learned_potentials": {"cell_angstrom": [10.5, 10.5, 29.0], "elements": "O O O O O O Si O O O O Si O Si O O O O O O Si Si O O O Si O O Si Si O O Si O O O Si Si O O O Si O Si O Si O O O O O Si Si Si O O Si Si O Si O Si O Si O O O Si O O O Si O O O Hf O O O Hf Hf Hf O O O Hf Hf O O O O O O O O O O O Hf O O Hf O Hf O Hf O O Hf Hf O O Hf O O Hf Hf Hf O O O O O Hf Hf Hf O O O O O O Hf O O O Hf Hf O O Hf Hf O O Mg Mg O O Mg O O Mg Mg O O O O O O O Mg Mg Mg Mg Mg Mg Mg O", "tags": "100011010110110101000100011010111101001101001011100110001101101100100010121122221211212212122221111112212112212121122112222121111212211211122212111111111111111111111111", "positions_angstrom": [[1.499, 8.645, 15.549], [0.661, 9.747, 8.329], [6.392, 0.08, 6.065], [7.056, 6.276, 7.954], [7.546, 4.146, 12.431], [6.612, 4.404, 9.887], [3.548, 4.322, 8.576], [2.752, 0.622, 15.425], [1.014, 5.761, 5.706], [1.956, 9.202, 10.812], [4.336, 3.663, 16.416], [2.032, 4.522, 6.005], [3.435, 3.094, 13.968], [7.758, 9.061, 9.75], [0.21, 8.219, 6.211], [8.843, 2.206, 9.65], [8.786, 9.761, 7.054], [3.123, 5.326, 9.798], [6.623, 9.384, 8.479], [3.448, 2.837, 9.224], [7.683, 5.137, 8.885], [5.35, 4.819, 15.846], [4.848, 4.446, 7.607], [6.923, 8.059, 6.129], [3.56, 4.6, 5.354], [9.952, 6.811, 9.538], [3.604, 1.076, 12.228], [0.083, 6.417, 8.118], [1.574, 10.144, 9.589], [8.781, 2.547, 8.079], [6.94, 8.14, 10.743], [1.007, 4.267, 11.331], [6.256, 7.55, 12.106], [4.98, 8.516, 12.333], [0.452, 0.403, 5.951], [2.01, 4.01, 17.544], [10.4, 6.648, 6.508], [6.131, 1.59, 6.632], [9.504, 1.97, 12.113], [8.594, 1.769, 15.051], [1.228, 3.154, 5.556], [1.839, 9.998, 14.651], [7.602, 1.926, 7.191], [0.953, 1.858, 6.517], [2.683, 6.228, 12.133], [5.069, 4.354, 6.0], [8.827, 5.683, 9.976], [8.44, 10.368, 10.496], [5.627, 1.484, 13.673], [2.431, 1.623, 7.127], [10.278, 2.245, 7.572], [0.338, 4.787, 14.993], [9.462, 1.14, 10.72], [3.51, 1.493, 8.319], [5.62, 2.829, 5.68], [5.017, 1.381, 7.785], [8.809, 0.78, 16.336], [4.41, 2.279, 12.915], [8.871, 6.285, 6.021], [1.862, 5.541, 10.9], [0.577, 0.739, 10.43], [7.275, 6.494, 6.363], [0.764, 0.265, 13.712], [6.248, 4.503, 11.504], [2.263, 4.556, 7.617], [8.531, 4.134, 7.947], [9.104, 8.187, 9.356], [10.399, 9.663, 6.884], [6.222, 5.468, 5.608], [3.064, 0.186, 9.128], [0.734, 6.718, 10.5], [7.186, 9.444, 6.944], [9.739, 4.85, 13.793], [4.024, 10.297, 23.634], [2.317, 1.529, 17.824], [9.008, 8.245, 19.548], [9.26, 2.651, 21.633], [7.52, 7.857, 23.589], [7.526, 10.3, 23.637], [5.772, 3.898, 23.217], [5.722, 2.312, 19.354], [7.523, 1.24, 22.112], [1.097, 4.397, 19.849], [7.431, 9.326, 20.077], [4.022, 2.604, 23.584], [2.273, 2.885, 19.48], [4.027, 6.484, 22.111], [9.273, 0.12, 21.823], [10.087, 9.606, 18.854], [4.021, 5.048, 23.642], [0.725, 6.983, 19.85], [2.266, 2.644, 21.631], [0.527, 5.044, 23.646], [9.268, 7.898, 21.631], [5.775, 0.121, 21.819], [7.488, 1.531, 20.038], [4.677, 8.455, 15.314], [6.646, 4.316, 15.056], [2.57, 7.855, 19.48], [7.305, 6.492, 19.95], [4.229, 3.856, 19.393], [5.776, 9.15, 23.209], [5.769, 2.648, 21.629], [2.642, 2.612, 15.984], [7.522, 5.049, 23.646], [8.966, 2.757, 19.436], [4.042, 9.242, 19.924], [0.517, 2.602, 23.587], [9.27, 3.899, 23.221], [5.908, 8.279, 19.544], [5.775, 5.369, 21.827], [3.876, 1.359, 19.981], [7.523, 6.488, 22.117], [4.243, 6.61, 19.846], [7.326, 7.833, 18.018], [2.277, 9.146, 23.209], [0.527, 6.482, 22.114], [6.535, 8.489, 16.227], [10.297, 0.085, 16.336], [2.282, 7.893, 21.625], [7.516, 2.606, 23.589], [4.03, 7.855, 23.582], [9.275, 5.372, 21.834], [3.061, 7.298, 15.642], [4.023, 1.235, 22.109], [0.573, 5.45, 18.273], [9.29, 4.631, 18.703], [7.643, 6.761, 15.826], [0.422, 1.783, 19.83], [0.532, 7.852, 23.581], [5.183, 9.029, 17.737], [2.275, 5.366, 21.824], [9.274, 9.151, 23.214], [5.298, 1.252, 17.795], [2.596, 6.695, 17.557], [0.525, 10.293, 23.64], [7.973, 5.908, 17.602], [3.809, 0.023, 18.33], [1.719, 5.714, 14.838], [2.271, 0.118, 21.82], [0.522, 1.234, 22.114], [2.273, 3.898, 23.217], [6.994, 3.835, 18.949], [5.776, 7.897, 21.625], [0.266, 8.783, 17.127], [10.214, 1.829, 13.997], [5.671, 5.627, 17.277], [7.65, 10.118, 16.231], [7.876, 5.746, 14.098], [7.266, 7.43, 13.32], [5.723, 6.016, 11.749], [4.618, 10.086, 13.471], [1.876, 0.256, 12.104], [2.767, 9.282, 13.496], [9.695, 7.114, 17.855], [8.994, 1.704, 17.718], [2.105, 9.297, 18.16], [0.899, 3.189, 15.023], [5.026, 3.487, 11.946], [4.346, 5.78, 14.946], [3.738, 5.041, 17.921], [9.614, 4.086, 11.901], [3.116, 8.097, 11.921], [0.454, 0.688, 18.185], [5.767, 5.171, 19.778], [3.116, 4.978, 13.538], [7.148, 2.67, 14.074], [10.094, 5.128, 16.379]]}, "structure_after_r2SCAN": {"cell_angstrom": [10.5, 10.5, 29.0], "elements": "O O O O O O Si O O O O Si O Si O O O O O O Si Si O O O Si O O Si Si O O Si O O O Si Si O O O Si O Si O Si O O O O O Si Si Si O O Si Si O Si O Si O Si O O O Si O O O Si O O O Hf O O O Hf Hf Hf O O O Hf Hf O O O O O O O O O O O Hf O O Hf O Hf O Hf O O Hf Hf O O Hf O O Hf Hf Hf O O O O O Hf Hf Hf O O O O O O Hf O O O Hf Hf O O Hf Hf O O Mg Mg O O Mg O O Mg Mg O O O O O O O Mg Mg Mg Mg Mg Mg Mg O", "tags": "100011010110110101000100011010111101001101001011100110001101101100100010121122221211212212122221111112212112212121122112222121111212211211122212111111111111111111111111", "positions_angstrom": [[1.393, 8.616, 15.446], [0.661, 9.747, 8.329], [6.392, 0.08, 6.065], [7.056, 6.276, 7.954], [7.539, 4.162, 12.435], [6.61, 4.415, 9.89], [3.548, 4.322, 8.576], [2.693, 0.625, 15.4], [1.014, 5.761, 5.706], [1.913, 9.233, 10.802], [4.187, 3.847, 16.294], [2.032, 4.522, 6.005], [3.398, 3.07, 13.897], [7.76, 9.075, 9.758], [0.21, 8.219, 6.211], [8.814, 2.21, 9.639], [8.786, 9.761, 7.054], [3.137, 5.358, 9.754], [6.623, 9.384, 8.479], [3.448, 2.837, 9.224], [7.683, 5.137, 8.885], [5.274, 4.938, 15.723], [4.848, 4.446, 7.607], [6.923, 8.059, 6.129], [3.56, 4.6, 5.354], [9.942, 6.829, 9.528], [3.632, 1.065, 12.168], [0.083, 6.417, 8.118], [1.561, 10.174, 9.579], [8.781, 2.547, 8.079], [6.998, 8.164, 10.802], [1.006, 4.307, 11.246], [6.226, 7.599, 12.13], [4.942, 8.56, 12.259], [0.452, 0.403, 5.951], [1.902, 4.13, 17.551], [10.4, 6.648, 6.508], [6.131, 1.59, 6.632], [9.514, 2.034, 12.07], [8.601, 1.772, 14.959], [1.228, 3.154, 5.556], [1.725, 10.025, 14.634], [7.602, 1.926, 7.191], [0.953, 1.858, 6.517], [2.73, 6.279, 12.013], [5.069, 4.354, 6.0], [8.829, 5.69, 9.972], [8.466, 10.378, 10.491], [5.624, 1.509, 13.655], [2.431, 1.623, 7.127], [10.278, 2.245, 7.572], [0.486, 4.958, 14.784], [9.464, 1.17, 10.709], [3.51, 1.493, 8.319], [5.62, 2.829, 5.68], [5.017, 1.381, 7.785], [8.826, 0.715, 16.184], [4.409, 2.264, 12.882], [8.871, 6.285, 6.021], [1.86, 5.586, 10.836], [0.574, 0.792, 10.387], [7.275, 6.494, 6.363], [0.753, 0.351, 13.631], [6.255, 4.534, 11.508], [2.263, 4.556, 7.617], [8.531, 4.134, 7.947], [9.082, 8.19, 9.32], [10.399, 9.663, 6.884], [6.222, 5.468, 5.608], [3.064, 0.186, 9.128], [0.726, 6.772, 10.481], [7.186, 9.444, 6.944], [9.782, 4.972, 13.686], [3.875, 10.3, 23.453], [2.18, 1.625, 17.686], [8.709, 8.316, 19.402], [9.112, 2.654, 21.452], [7.371, 7.86, 23.408], [7.377, 10.303, 23.456], [5.622, 3.901, 23.036], [5.608, 2.436, 19.155], [7.374, 1.243, 21.931], [0.426, 3.982, 19.64], [7.187, 9.429, 19.952], [3.873, 2.608, 23.403], [2.127, 2.9, 19.332], [3.878, 6.488, 21.93], [9.124, 0.124, 21.642], [9.902, 9.473, 18.567], [3.872, 5.051, 23.461], [0.792, 6.742, 19.654], [2.118, 2.647, 21.45], [0.378, 5.047, 23.466], [9.119, 7.901, 21.45], [5.626, 0.125, 21.638], [7.402, 1.728, 19.83], [4.679, 8.558, 15.108], [6.622, 4.328, 15.098], [2.424, 7.907, 19.235], [7.123, 6.497, 19.788], [3.975, 3.935, 19.317], [5.627, 9.153, 23.028], [5.62, 2.651, 21.448], [2.591, 2.675, 15.887], [7.372, 5.052, 23.465], [9.144, 2.654, 19.267], [3.885, 9.301, 19.726], [0.368, 2.605, 23.406], [9.121, 3.902, 23.04], [5.684, 8.353, 19.362], [5.626, 5.372, 21.646], [3.764, 1.403, 19.795], [7.374, 6.491, 21.936], [4.087, 6.671, 19.682], [7.133, 7.924, 17.919], [2.128, 9.15, 23.028], [0.378, 6.485, 21.933], [6.497, 8.464, 16.064], [10.298, -0.009, 16.111], [2.134, 7.897, 21.444], [7.367, 2.609, 23.408], [3.881, 7.858, 23.401], [9.126, 5.375, 21.653], [3.044, 7.37, 15.366], [3.874, 1.239, 21.928], [0.267, 5.362, 18.144], [9.017, 4.365, 18.086], [7.598, 6.721, 15.849], [0.369, 1.493, 19.732], [0.383, 7.856, 23.4], [5.07, 9.162, 17.533], [2.126, 5.369, 21.643], [9.125, 9.154, 23.033], [5.117, 1.424, 17.574], [2.685, 6.903, 17.292], [0.376, 10.296, 23.459], [7.595, 5.818, 17.682], [3.702, 0.1, 18.119], [1.901, 5.745, 14.496], [2.122, 0.121, 21.64], [0.373, 1.237, 21.933], [2.124, 3.901, 23.036], [6.597, 4.083, 18.616], [5.627, 7.9, 21.444], [-0.024, 8.585, 16.863], [10.222, 1.929, 13.931], [5.446, 5.863, 17.099], [7.671, 10.054, 16.054], [7.887, 5.793, 14.123], [7.164, 7.515, 13.416], [5.747, 6.052, 11.751], [4.589, 10.052, 13.532], [1.888, 0.291, 12.077], [2.698, 9.269, 13.496], [9.38, 6.936, 17.968], [9.038, 1.553, 17.588], [1.93, 9.433, 18.038], [0.883, 3.314, 14.96], [4.989, 3.562, 11.964], [4.452, 5.878, 14.672], [3.586, 5.17, 17.787], [9.609, 4.151, 11.834], [3.09, 8.146, 11.87], [0.496, 0.456, 18.027], [5.479, 5.236, 19.694], [3.347, 4.971, 13.291], [7.12, 2.7, 14.095], [10.481, 5.615, 16.143]]}, "run_times": ["melt and quench of 2 cells with the learned potential PET-MAD, 64 runs (168 atoms): 2,048 to 5,435 s each on 4 vCPUs (AMD EPYC, Intel Xeon).", "r²SCAN relaxation, 128 runs (168 atoms): 111 to 1,016 s each on 16 vCPUs (AMD EPYC, Intel Xeon).", "HSE06 single point, 4 runs (168 atoms): 385 to 671 s each on 16 vCPUs (AMD EPYC, Intel Xeon)."]}